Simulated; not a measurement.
{"material": "amorphous Al₃O₃N", "defect": "interstitial Na", "method": "These results are calculated by density functional theory, in the hybrid HSE06 unless a key names another functional. The film is modelled by 6 periodic cells, with no surface, which were chosen from 12 for a low energy and a wide gap. First the learned potential PET-MAD-S 1.6 quenched them from the melt at about 60 K/ps, with springs to keep hot anions from pairing. r²SCAN then aged each by keeping whichever of over 100 local disturbances lowered it, and r²SCAN+rVV10 relaxed it to zero stress. Plain r²SCAN then relaxed its atoms once more. Each site is a random hollow of a cell. The film only relaxes about the defect, and isn't melted or annealed with it, so an impurity that was there during growth may be bonded otherwise. The search can move the defect by a bond or more, and to another place at each charge. Our plane-wave PAW DFT code relaxed each charge at fixed volume and spin, first in r²SCAN (500 eV) from distorted starts and from the neighbouring charges' structures, and then in HSE06 (450 eV) from the best of those, at the k-point (¼, ¼, ¼), with Γ too for the band edges. Spin–orbit coupling and zero-point motion are left out. Charged cells have Kumagai and Oba's correction, and vertical levels that of Gake et al., both in our own code, with the film's dielectric constants from perturbation theory in r²SCAN, at Γ in one to three of its cells.", "known_error": "In our tests, mostly on vacancies, H and main-group guests in oxides and nitrides, a site's thermodynamic level in HSE06 moved by 0.05 eV in VASP at the same structures (root mean square), by 0.2 in a cell four times as large, and by 0.2 with 60% more starts, which moved a mean of six sites by 0.1. Most hardly moved, and a few by 1 eV or more. Those starts moved HSE06's vertical levels by 0.4 eV, and formation energies in both HSE06 and r²SCAN by 0.2, apart from two sites in Si₃N₄. Where we compared them, HSE06's gaps of such cells lay from about 1.5 eV under measured ones (SiO₂ and AlN) to about 1 over (Nb₂O₅), so whether a level near an edge is in a real film's gap isn't settled.", "check_against_measurements": "We found no measured level of an identified defect in an amorphous nitride. In HSE06, eleven vertical levels in amorphous oxides were 0.9 eV from measured absorption, photoemission and detrapping energies (root mean square), which misses our bar of 0.6, though an absorption also has the attraction that these leave out. The error in a change was 1.2 eV, against 2.1 for predicting none. HSE06's thermodynamic levels in two silicate glasses failed against redox potentials in melts: under 80% of pairs were in order, and changes were worse than predicting none. A melt compensates each charge and these cells don't, and the errors follow the defect's charge, by about 1 eV for each unit.", "definitions": "A level is the Fermi level at which two relaxed charges are equal in energy, whatever barrier lies between them. A vertical level keeps the atoms of its first charge, and has no attraction between electron and hole. Each method's edges are its own highest filled and lowest empty levels of the same cell with nothing added. They can be tail states, and they and the film's own traps can lie on the miscoordinated atoms that a fast quench leaves. U is the level at which a charge gains an electron less that at which it loses one. It is given only at sites where every carrier is on or beside the defect, and the spin on the Na changes in both steps with no bond between anions made or broken, so its mean needn't be the difference of the mean levels. A carrier counts as spread if under about half of it lies in a sphere of 15 atoms' volume. So small a cell can't hold a shallow, hydrogen-like state. A state with no unpaired electron is spin-restricted. Each method has its own state of each charge, which is the lowest that it found, except that one with a spread carrier has to be 0.7 eV lower to count, and one with a carrier trapped elsewhere 0.5 eV. Charges that weren't tried can be lower, as the film itself can trap further carriers. A bond is any contact within 0.45 Å of the covalent radii's sum that no third atom bridges at over 80°. Formation energies have the Fermi level at the method's own valence edge, and exchange atoms with bcc Na. They leave out what the glass itself gained, where undoing the defect shows a gain. If the Na held all the change, its formal valence would be the charge.", "charges_tried": ["+1", "0"], "sites": 6, "levels": [{"charges": "+1/0", "above_valence_edge_in_hse06_ev": {"mean": 4.41, "standard_deviation": 0.41, "sites": 6}, "below_conduction_edge_in_hse06_ev": {"mean": 0.16, "standard_deviation": 0.18, "sites": 6}, "above_valence_edge_by_site_in_hse06_ev": [4.36, 4.73, 4.77, 4.27, 4.64, 3.67], "above_valence_edge_in_r2scan_ev": {"mean": 3.67, "standard_deviation": 0.39, "sites": 6}, "notes_on_hse06": ["At all 6 sites a carrier lies mainly on the film's atoms beyond the defect's first neighbours at charge 0, in a trap that the film has anyway or that the defect made.", "At 1 of the 6 sites it lies above the conduction edge, so charge 0 is at best metastable."]}], "states_in_hse06": [{"charge": "+1", "sites_where_it_is_the_lowest_of_the_charges_tried_somewhere_in_the_gap": 6, "sites_by_unpaired_electrons": {"0": 6}, "bonds_of_the_added_Na": {"O": {"mean_number": 5.3, "mean_length_angstrom": 2.35}, "N": {"mean_number": 0.5, "mean_length_angstrom": 2.65}, "Al": {"mean_number": 0.2, "mean_length_angstrom": 2.71}}, "formation_energy_in_r2scan_ev": {"mean": -2.13, "standard_deviation": 0.51, "sites": 6}}, {"charge": "0", "sites_by_where_its_carriers_lie": {"some trapped elsewhere in the film": 6}, "sites_where_it_is_the_lowest_of_the_charges_tried_somewhere_in_the_gap": 5, "sites_by_unpaired_electrons": {"1": 6}, "sites_by_element_with_most_spin": {"Al": 6}, "spin_on_the_added_Na_where_the_state_has_unpaired_electrons": {"mean": 0.0, "standard_deviation": 0.0, "sites": 6}, "bonds_of_the_added_Na": {"O": {"mean_number": 5.5, "mean_length_angstrom": 2.35}, "N": {"mean_number": 0.5, "mean_length_angstrom": 2.6}}, "formation_energy_in_r2scan_ev": {"mean": 1.53, "standard_deviation": 0.58, "sites": 6}}], "film": {"cells": 6, "atoms_in_a_cell": {"Al": 48, "N": 16, "O": 48}, "atoms_of_all_its_cells_by_number_of_bonds_in_r2scan": {"Al": {"4": 186, "5": 93, "6": 9}, "N": {"3": 4, "4": 92}, "O": {"2": 8, "3": 255, "4": 25}}, "density_in_r2scan_rvv10_g_per_cm3": 3.16, "static_dielectric_constant_in_r2scan": 9.03, "electronic_dielectric_constant_in_r2scan": 3.19, "gap_in_hse06_ev": 4.57, "gap_in_r2scan_ev": 3.68, "cells_found_to_trap_one_hole_stably_with_nothing_added_in_hse06": "6 of 6", "level_of_that_hole_above_valence_edge_in_hse06_ev": {"mean": 0.97, "standard_deviation": 0.38, "sites": 6}, "cells_found_to_trap_one_electron_stably_with_nothing_added_in_hse06": "0 of 6"}, "run_times": ["a batch of r²SCAN relaxations in our DFT code, 57 runs (112 to 113 atoms): 11 to 609 s each on 16 vCPUs (AMD EPYC).", "a batch of r²SCAN single points in our DFT code, 6 runs (112 atoms): 9 to 14 s each on 16 vCPUs (AMD EPYC).", "a batch of HSE06 relaxations in our DFT code, 24 runs (112 to 113 atoms): 38 to 582 s each on 16 vCPUs (AMD EPYC).", "a batch of HSE06 single points in our DFT code, 6 runs (112 atoms): 21 to 28 s each on 16 vCPUs (AMD EPYC)."]}